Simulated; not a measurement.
{"title": "Infrared bands before and after a step. Ligand exchange on a hydrogen-ended face, on Si(100)-(2×1), with one H on each dimer atom: Hf(MeCp)₂Me(OMe) binds at Si–H and loses Me as CH₄", "sort": "ligand exchange on a hydrogen-ended face", "process": "Steps of this sort occur in a precursor's half-cycle of atomic layer deposition. These molecules and this surface are one of many combinations that were calculated for comparison, and need not be a working process.", "equation": "Si–H* + Hf(MeCp)₂Me(OMe) → Si–Hf(MeCp)₂(OMe)* + CH₄", "notation": "A star marks what is bound to the surface. MeCp is methylcyclopentadienyl, Me is methyl and OMe is methoxo.", "surface": "Si(100)-(2×1), with one H on each dimer atom", "molecules": ["Hf(MeCp)₂Me(OMe), methoxo(methyl)bis(methylcyclopentadienyl)hafnium", "CH₄, methane"], "series": [{"series": "on several surfaces: Hf(MeCp)₂Me(OMe) binds at X–H and loses Me as CH₄", "what_changes": "the surface", "here": "Si(100)-(2×1), with one H on each dimer atom"}, {"series": "on Si(100)-(2×1), with one H on each dimer atom: M(MeCp)₂Me(OMe) binds at Si–H and loses Me as CH₄", "what_changes": "the central atom M", "here": "Hf"}], "method": {"structures": "The slab was cut from the bulk crystal, with 7 atomic layers and an H-capped back. The lowest 2 layers and their H are held. The cell has r²SCAN+rVV10's own lattice constants. This is the flat monohydride, whereas a wafer that was last cleaned in HF is rougher and richer in H. A learned potential (or in a few steps a rule) proposed the step's product, and r²SCAN+rVV10 in our DFT code relaxed it and the surface before the step. Lower forms may exist. The periodic cell is 10.87 by 10.87 Å at 90°, with about 10 Å of vacuum along z. For this record each method relaxed all but the 32 held atoms again, in that same cell, by our quasi-Newton optimiser on VASP's forces, to 0.015 eV/Å unless a doubt says otherwise.", "dft": "Plane-wave PAW DFT in VASP 6.6.1, with a cutoff of 520 eV, a 2×2 mesh of k-points shifted from Γ by 0.5 and 0.5 of a step, Gaussian smearing of 0.01 eV, a dipole correction, and no spin unless a note says so. A value is r²SCAN+rVV10's unless it names another method.", "vibrations": "Each method's force constants are from central differences of its forces, at ±0.03 Å, or ±0.015 Å for an H on C, N, O, F or another H. Only the atoms whose positions are listed move: the added and the reacting groups, some other groups whose bond to H the step stretches, shortens or turns, and some of the atoms that hold them. The others are held in place, and atoms that a translation of the slab relates share their constants.", "bands": "A band gathers nearby modes with one assignment, and gives their summed intensity and their mean wavenumber, weighted by the intensities of r²SCAN+rVV10's modes. Another method's modes, and those with every moving H replaced by D, are matched by overlap, and left out where that is poor. Modes under 300 cm⁻¹ aren't given, nor the slab's own, nor most that are dark because like groups move out of phase. A band's coupling is the kinetic energy that the held neighbours would have as free masses, as a share of its own. It's stated from 4%, where the band is less sure, and the band is left out from 8%, or from 30% for a ligand's own motion. Some that are given still lie among the slab's own phonons, and would mix with them.", "assignments": "Our code makes the assignments, by each bond's share of the potential energy and the bends' kinetic energies. Shares are rough for bends, and for bonds in a ring or a bridge, so a name with a share under half is unsure too. “On” lists a group's bonded neighbours, and a dash says nothing of a bond's order. Symmetric and antisymmetric compare a bridge's bonds to like atoms, and otherwise the like bonds of the atom that is named first. A skeletal bend changes the directions of the named atom's bonds to heavy atoms. Its share is scaled down above 1100 cm⁻¹, where such motion is mostly recoil. A force constant is the Cartesian one between the bond's two atoms, along the bond, and not a valence one.", "intensities": "An intensity is the usual double-harmonic one, per mole of cells, for only the named directions of the field. The normal one is from the slope of the whole cell's dipole, so it includes the slab's screening, and is that for a field in the vacuum. That slope is found from the forces in fields of ±0.1 V/Å. The in-plane one sums both directions, from PBEsol's Born charges by perturbation theory, with no dipole correction. These are rough on so few k-points, and what their sum misses zero by is taken off the slab's own heavy atoms. ", "anharmonicity": "“With anharmonicity” is an estimate for stretches of H, which takes each bond as a Morse oscillator whose exponent is from DFT's forces at ±0.06 Å, with one exponent for all of a carbon's H. It's rough for hydrogen-bonded groups."}, "known_errors": ["Against 31 measured bands of groups on semiconductors, r²SCAN+rVV10's wavenumbers (with anharmonicity for stretches of H, and otherwise harmonic) are a median 0.6% off, or 12 cm⁻¹, with 12 too high. 30 are within 6%, and the worst is 7% off. Of 23 differences of 20 cm⁻¹ or more between like bands, 23 have the right sign, and their median error is 30%. That passed our marks, which were a median of 2.5%, nine in ten within 6%, four signs in five, and differences to 50%.", "Intensities weren't checked on surfaces. In 21 measured bands of 8 small gases, r²SCAN+rVV10's are a median 18% off, and lie between 0.7 and 1.6 times the measured ones, which are themselves unsure by 10 to 20%.", "On 10 structures, letting one more shell of atoms move moved the bands above 1200 cm⁻¹ by a median of under 0.1% (at most 0.9%), and moved or split the lower ones by a median 0.7% (at most 7.4%). The former's intensities of over 10 km/mol changed by a median of under 1% (at most 87%).", "On 10 structures, a cutoff of 800 eV with finer grids (or on a metal a finer k-mesh and semicore shells) moved the bands above 1200 cm⁻¹ by a median 0.4% (at most 0.9%), and moved or split the lower ones by a median 0.2% (at most 2.1%). The former's intensities of over 10 km/mol changed by a median 3% (at most 25%).", "Wavenumbers are unscaled, and are for this one structure at rest, with its periodic images moving in phase. Overtones, Fermi resonances, line widths, temperature, other conformers and sites, and coupling to groups that are held are all left out."], "before_the_step": {"moving_atoms": "Si₅H₅", "modes_given": "15 of 30", "bands": [{"assignment": "Si–H stretch of SiH on three Si", "at": "Si51 Si52 Si53 Si54 Si55", "modes": 5, "harmonic_per_cm": {"r²SCAN+rVV10": 2158, "rev-vdW-DF2": 2083, "PBEsol": 2097}, "range_per_cm": [2152, 2161], "with_anharmonicity_per_cm": 2077, "harmonic_with_D_per_cm": 1552, "bond_Å": {"r²SCAN+rVV10": 1.493, "rev-vdW-DF2": 1.505, "PBEsol": 1.506}, "force_constant_eV_per_Å2": 16.1}, {"assignment": "bend of SiH on three Si", "at": "Si51 Si52 Si53 Si54 Si55", "modes": 10, "harmonic_per_cm": {"r²SCAN+rVV10": 618, "rev-vdW-DF2": 592, "PBEsol": 582}, "range_per_cm": [599, 635], "harmonic_with_D_per_cm": 456, "normal_intensity_km_per_mol": {"r²SCAN+rVV10": 1.1, "rev-vdW-DF2": 1.0, "PBEsol": 0.7}}], "agreement": "rev-vdW-DF2's wavenumbers lie a mean 3.8% below r²SCAN+rVV10's. PBEsol's wavenumbers lie a mean 4.3% below r²SCAN+rVV10's.", "positions_Å": "Si51 2.21 0.51 13.69; Si52 4.93 3.23 13.69; Si53 7.65 5.94 13.69; Si54 10.36 8.66 13.69; Si55 8.66 10.36 13.69; H75 2.59 0.13 15.09; H76 5.31 2.85 15.09; H77 8.02 5.57 15.09; H78 10.74 8.28 15.09; H79 8.28 10.74 15.09"}, "after_the_step": {"moving_atoms": "HfSi₅C₁₃H₂₁O", "modes_given": "85 of 123", "bands": [{"assignment": "C–H stretch of CH on two C and Hf", "at": "C82 C85 C86 C87 C95 C98 C99 C100", "modes": 8, "harmonic_per_cm": {"r²SCAN+rVV10": 3221, "rev-vdW-DF2": 3135, "PBEsol": 3134}, "range_per_cm": [3190, 3233], "with_anharmonicity_per_cm": 3095, "harmonic_with_D_per_cm": 2389, "normal_intensity_km_per_mol": {"r²SCAN+rVV10": 3.4, "rev-vdW-DF2": 2.9, "PBEsol": 1.7}, "in_plane_intensity_km_per_mol": {"PBEsol": 22}, "bond_Å": {"r²SCAN+rVV10": 1.081, "rev-vdW-DF2": 1.09, "PBEsol": 1.092}, "force_constant_eV_per_Å2": 33.4}, {"assignment": "antisymmetric C–H stretch of CH₃ on C", "at": "C84 C97", "modes": 4, "harmonic_per_cm": {"r²SCAN+rVV10": 3089, "rev-vdW-DF2": 3001, "PBEsol": 3022}, "range_per_cm": [3070, 3119], "by_field_per_cm": {"normal": 3094, "in_plane": 3088}, "with_anharmonicity_per_cm": 2959, "harmonic_with_D_per_cm": 2286, "normal_intensity_km_per_mol": {"r²SCAN+rVV10": 6.8, "rev-vdW-DF2": 6.7, "PBEsol": 4.3}, "in_plane_intensity_km_per_mol": {"PBEsol": 20}, "bond_Å": {"r²SCAN+rVV10": 1.093, "rev-vdW-DF2": 1.102, "PBEsol": 1.103}, "force_constant_eV_per_Å2": 29.9}, {"assignment": "antisymmetric C–H stretch of CH₃ on O", "at": "C112", "mixed_with": "symmetric C–H stretch of CH₃ on C (18%)", "modes": 2, "harmonic_per_cm": {"r²SCAN+rVV10": 3034, "rev-vdW-DF2": 2952, "PBEsol": 2957}, "range_per_cm": [3013, 3039], "by_field_per_cm": {"normal": 3039, "in_plane": 3033}, "with_anharmonicity_per_cm": 2898, "harmonic_with_D_per_cm": 2250, "normal_intensity_km_per_mol": {"r²SCAN+rVV10": 9.1, "rev-vdW-DF2": 12, "PBEsol": 9.9}, "in_plane_intensity_km_per_mol": {"PBEsol": 46}, "bond_Å": {"r²SCAN+rVV10": 1.097, "rev-vdW-DF2": 1.106, "PBEsol": 1.109}, "force_constant_eV_per_Å2": 28.3}, {"assignment": "symmetric C–H stretch of CH₃ on C", "at": "C84 C97", "mixed_with": "antisymmetric C–H stretch of CH₃ on O (18%)", "modes": 2, "harmonic_per_cm": {"r²SCAN+rVV10": 3014, "rev-vdW-DF2": 2934, "PBEsol": 2946}, "with_anharmonicity_per_cm": 2883, "harmonic_with_D_per_cm": 2168, "normal_intensity_km_per_mol": {"r²SCAN+rVV10": 30, "rev-vdW-DF2": 26, "PBEsol": 21}, "in_plane_intensity_km_per_mol": {"PBEsol": 24}, "bond_Å": {"r²SCAN+rVV10": 1.094, "rev-vdW-DF2": 1.103, "PBEsol": 1.104}, "force_constant_eV_per_Å2": 29.6}, {"assignment": "symmetric C–H stretch of CH₃ on O", "at": "C112", "modes": 1, "harmonic_per_cm": {"r²SCAN+rVV10": 2951, "rev-vdW-DF2": 2873, "PBEsol": 2875}, "with_anharmonicity_per_cm": 2814, "harmonic_with_D_per_cm": 2113, "normal_intensity_km_per_mol": {"r²SCAN+rVV10": 11, "rev-vdW-DF2": 9.7, "PBEsol": 10}, "in_plane_intensity_km_per_mol": {"PBEsol": 120}, "bond_Å": {"r²SCAN+rVV10": 1.099, "rev-vdW-DF2": 1.108, "PBEsol": 1.11}, "force_constant_eV_per_Å2": 28.0}, {"assignment": "Si–H stretch of SiH on three Si", "at": "Si52", "modes": 1, "harmonic_per_cm": {"r²SCAN+rVV10": 2200, "rev-vdW-DF2": 2122, "PBEsol": 2126}, "with_anharmonicity_per_cm": 2122, "harmonic_with_D_per_cm": 1582, "bond_Å": {"r²SCAN+rVV10": 1.485, "rev-vdW-DF2": 1.498, "PBEsol": 1.501}, "force_constant_eV_per_Å2": 16.5}, {"assignment": "Si–H stretch of SiH on three Si", "at": "Si51 Si53 Si54", "modes": 3, "harmonic_per_cm": {"r²SCAN+rVV10": 2140, "rev-vdW-DF2": 2060, "PBEsol": 2072}, "range_per_cm": [2134, 2143], "with_anharmonicity_per_cm": 2061, "harmonic_with_D_per_cm": 1539, "bond_Å": {"r²SCAN+rVV10": 1.496, "rev-vdW-DF2": 1.51, "PBEsol": 1.51}, "force_constant_eV_per_Å2": 15.7}, {"assignment": "C–C stretch of CH on two C and Hf", "at": "C82 C85 C95 C98", "share_percent": 39, "mixed_with": "bend of CH on two C and Hf (30%); C–C stretch of CH₃ on C (17%)", "modes": 2, "harmonic_per_cm": {"r²SCAN+rVV10": 1524, "rev-vdW-DF2": 1488, "PBEsol": 1496}, "harmonic_with_D_per_cm": 1484, "normal_intensity_km_per_mol": {"r²SCAN+rVV10": 5.6, "rev-vdW-DF2": 5.4, "PBEsol": 7.8}, "in_plane_intensity_km_per_mol": {"PBEsol": 33}, "bond_Å": {"r²SCAN+rVV10": 1.414, "rev-vdW-DF2": 1.419, "PBEsol": 1.418}, "force_constant_eV_per_Å2": 29.0}, {"assignment": "antisymmetric deformation of CH₃ on C", "at": "C84 C97", "share_percent": 58, "mixed_with": "antisymmetric deformation of CH₃ on O (21%)", "modes": 4, "harmonic_per_cm": {"r²SCAN+rVV10": 1484, "rev-vdW-DF2": 1442, "PBEsol": 1425}, "range_per_cm": [1471, 1492], "harmonic_with_D_per_cm": 1059, "normal_intensity_km_per_mol": {"r²SCAN+rVV10": 12, "rev-vdW-DF2": 11, "PBEsol": 9.5}, "in_plane_intensity_km_per_mol": {"PBEsol": 14}}, {"assignment": "antisymmetric deformation of CH₃ on O", "at": "C112", "share_percent": 43, "mixed_with": "antisymmetric deformation of CH₃ on C (33%); umbrella of CH₃ on O (17%)", "modes": 2, "harmonic_per_cm": {"r²SCAN+rVV10": 1464, "rev-vdW-DF2": 1423, "PBEsol": 1401}, "range_per_cm": [1462, 1476], "harmonic_with_D_per_cm": 1053, "normal_intensity_km_per_mol": {"r²SCAN+rVV10": 0.6, "rev-vdW-DF2": 0.2, "PBEsol": 0.1}, "in_plane_intensity_km_per_mol": {"PBEsol": 24}}, {"assignment": "umbrella of CH₃ on O", "at": "C112", "share_percent": 61, "mixed_with": "antisymmetric deformation of CH₃ on C (20%); antisymmetric deformation of CH₃ on O (16%)", "modes": 1, "harmonic_per_cm": {"r²SCAN+rVV10": 1461, "rev-vdW-DF2": 1419, "PBEsol": 1396}, "normal_intensity_km_per_mol": {"r²SCAN+rVV10": 0.6, "rev-vdW-DF2": 0.5, "PBEsol": 0.1}, "in_plane_intensity_km_per_mol": {"PBEsol": 0.4}}, {"assignment": "bend of CH on two C and Hf", "at": "C99 C100", "share_percent": 44, "mixed_with": "C–C stretch of CH on two C and Hf (37%)", "modes": 1, "harmonic_per_cm": {"r²SCAN+rVV10": 1431, "rev-vdW-DF2": 1396, "PBEsol": 1393}, "normal_intensity_km_per_mol": {"r²SCAN+rVV10": 0.0, "rev-vdW-DF2": 0.0, "PBEsol": 0.1}, "in_plane_intensity_km_per_mol": {"PBEsol": 5.6}}, {"assignment": "C–C stretch of CH on two C and Hf", "at": "C82 C85 C86 C87 C95 C98 C99 C100", "share_percent": 56, "mixed_with": "bend of CH on two C and Hf (21%)", "modes": 5, "harmonic_per_cm": {"r²SCAN+rVV10": 1407, "rev-vdW-DF2": 1376, "PBEsol": 1380}, "range_per_cm": [1380, 1433], "harmonic_with_D_per_cm": 1363, "normal_intensity_km_per_mol": {"r²SCAN+rVV10": 1.8, "rev-vdW-DF2": 1.5, "PBEsol": 3.9}, "in_plane_intensity_km_per_mol": {"PBEsol": 21}, "bond_Å": {"r²SCAN+rVV10": 1.415, "rev-vdW-DF2": 1.421, "PBEsol": 1.419}, "force_constant_eV_per_Å2": 29.0}, {"assignment": "umbrella of CH₃ on C", "at": "C84 C97", "modes": 2, "harmonic_per_cm": {"r²SCAN+rVV10": 1394, "rev-vdW-DF2": 1363, "PBEsol": 1339}, "normal_intensity_km_per_mol": {"r²SCAN+rVV10": 0.9, "rev-vdW-DF2": 0.9, "PBEsol": 2.0}, "in_plane_intensity_km_per_mol": {"PBEsol": 2.8}}, {"assignment": "C–C stretch of CH on two C and Hf", "at": "C99 C100", "share_percent": 40, "mixed_with": "bend of CH on two C and Hf (27%); C–C stretch of CH₃ on C (21%)", "modes": 1, "harmonic_per_cm": {"r²SCAN+rVV10": 1264, "rev-vdW-DF2": 1237, "PBEsol": 1244}, "harmonic_with_D_per_cm": 1218, "normal_intensity_km_per_mol": {"r²SCAN+rVV10": 0.0, "rev-vdW-DF2": 0.0, "PBEsol": 0.0}, "in_plane_intensity_km_per_mol": {"PBEsol": 0.7}, "bond_Å": {"r²SCAN+rVV10": 1.417, "rev-vdW-DF2": 1.422, "PBEsol": 1.42}, "force_constant_eV_per_Å2": 28.8}, {"assignment": "bend of CH on two C and Hf", "at": "C82 C85 C86 C87 C95 C98 C99 C100", "share_percent": 64, "modes": 3, "harmonic_per_cm": {"r²SCAN+rVV10": 1249, "rev-vdW-DF2": 1217, "PBEsol": 1208}, "range_per_cm": [1246, 1251], "normal_intensity_km_per_mol": {"r²SCAN+rVV10": 0.7, "rev-vdW-DF2": 0.5, "PBEsol": 0.5}, "in_plane_intensity_km_per_mol": {"PBEsol": 7.8}}, {"assignment": "rock of CH₃ on O", "at": "C112", "share_percent": 71, "mixed_with": "O–C stretch of CH₃ on O (19%)", "modes": 2, "harmonic_per_cm": {"r²SCAN+rVV10": 1180, "rev-vdW-DF2": 1145, "PBEsol": 1172}, "range_per_cm": [1170, 1180], "normal_intensity_km_per_mol": {"r²SCAN+rVV10": 4.7, "rev-vdW-DF2": 6.7, "PBEsol": 8.9}, "in_plane_intensity_km_per_mol": {"PBEsol": 370}}, {"assignment": "O–C stretch of CH₃ on O", "at": "C112", "share_percent": 49, "mixed_with": "rock of CH₃ on O (37%)", "modes": 1, "harmonic_per_cm": {"r²SCAN+rVV10": 1166, "rev-vdW-DF2": 1130}, "normal_intensity_km_per_mol": {"r²SCAN+rVV10": 6.5, "rev-vdW-DF2": 3.3}, "bond_Å": {"r²SCAN+rVV10": 1.391, "rev-vdW-DF2": 1.398, "PBEsol": 1.387}, "force_constant_eV_per_Å2": 23.0}, {"assignment": "bend of CH on two C and Hf", "at": "C82 C85 C86 C87 C95 C98 C99 C100", "share_percent": 59, "mixed_with": "C–C stretch of CH on two C and Hf (24%)", "modes": 6, "harmonic_per_cm": {"r²SCAN+rVV10": 1066, "rev-vdW-DF2": 1040, "PBEsol": 1035}, "range_per_cm": [1038, 1099], "by_field_per_cm": {"normal": 1057, "in_plane": 1068}, "normal_intensity_km_per_mol": {"r²SCAN+rVV10": 5.2, "rev-vdW-DF2": 5.0, "PBEsol": 5.8}, "in_plane_intensity_km_per_mol": {"PBEsol": 32}}, {"assignment": "rock of CH₃ on C", "at": "C84 C97", "share_percent": 64, "mixed_with": "bend of CH on two C and Hf (18%)", "modes": 2, "harmonic_per_cm": {"r²SCAN+rVV10": 1043, "rev-vdW-DF2": 1014, "PBEsol": 998}, "harmonic_with_D_per_cm": 862, "normal_intensity_km_per_mol": {"r²SCAN+rVV10": 5.4, "rev-vdW-DF2": 4.5, "PBEsol": 6.6}, "in_plane_intensity_km_per_mol": {"PBEsol": 11}}, {"assignment": "rock of CH₃ on C", "at": "C84 C97", "share_percent": 65, "modes": 2, "harmonic_per_cm": {"r²SCAN+rVV10": 993, "rev-vdW-DF2": 964, "PBEsol": 952}, "harmonic_with_D_per_cm": 779, "normal_intensity_km_per_mol": {"r²SCAN+rVV10": 0.5, "rev-vdW-DF2": 0.4, "PBEsol": 0.2}, "in_plane_intensity_km_per_mol": {"PBEsol": 0.4}}, {"assignment": "bend of CH on two C and Hf", "at": "C86 C87 C99 C100", "share_percent": 45, "mixed_with": "C–C stretch of CH on two C and Hf (20%)", "modes": 2, "harmonic_per_cm": {"r²SCAN+rVV10": 952, "rev-vdW-DF2": 927, "PBEsol": 926}, "range_per_cm": [951, 956], "normal_intensity_km_per_mol": {"r²SCAN+rVV10": 1.2, "rev-vdW-DF2": 1.2, "PBEsol": 1.5}, "in_plane_intensity_km_per_mol": {"PBEsol": 17}}, {"assignment": "skeletal bend at CH on two C and Hf", "at": "C82 C85 C86 C95 C98 C99", "share_percent": 50, "mixed_with": "bend of CH on two C and Hf (28%)", "modes": 2, "harmonic_per_cm": {"r²SCAN+rVV10": 864, "rev-vdW-DF2": 837, "PBEsol": 832}, "range_per_cm": [863, 868], "normal_intensity_km_per_mol": {"r²SCAN+rVV10": 4.2, "rev-vdW-DF2": 6.5, "PBEsol": 6.3}, "in_plane_intensity_km_per_mol": {"PBEsol": 16}}, {"assignment": "bend of CH on two C and Hf", "at": "C82 C85 C86 C87 C95 C98 C99 C100", "modes": 6, "harmonic_per_cm": {"r²SCAN+rVV10": 832, "rev-vdW-DF2": 803, "PBEsol": 797}, "range_per_cm": [812, 908], "by_field_per_cm": {"normal": 862, "in_plane": 832}, "harmonic_with_D_per_cm": 653, "normal_intensity_km_per_mol": {"r²SCAN+rVV10": 6.4, "rev-vdW-DF2": 3.4, "PBEsol": 3.7}, "in_plane_intensity_km_per_mol": {"PBEsol": 340}}, {"assignment": "bend of CH on two C and Hf", "at": "C82 C87 C99 C100", "modes": 2, "harmonic_per_cm": {"r²SCAN+rVV10": 805, "rev-vdW-DF2": 777, "PBEsol": 773}, "range_per_cm": [798, 806], "harmonic_with_D_per_cm": 614, "normal_intensity_km_per_mol": {"r²SCAN+rVV10": 8.5, "rev-vdW-DF2": 7.4, "PBEsol": 6.4}, "in_plane_intensity_km_per_mol": {"PBEsol": 210}}, {"assignment": "C–C stretch of CH₃ on C", "at": "C84 C97", "share_percent": 39, "mixed_with": "skeletal bend at C on three C and Hf (31%)", "modes": 2, "harmonic_per_cm": {"r²SCAN+rVV10": 644, "rev-vdW-DF2": 626, "PBEsol": 629}, "harmonic_with_D_per_cm": 584, "normal_intensity_km_per_mol": {"r²SCAN+rVV10": 0.2, "rev-vdW-DF2": 0.2, "PBEsol": 0.1}, "bond_Å": {"r²SCAN+rVV10": 1.492, "rev-vdW-DF2": 1.497, "PBEsol": 1.491}, "force_constant_eV_per_Å2": 22.2}, {"assignment": "skeletal bend at C on three C and Hf", "at": "C83 C96", "share_percent": 52, "mixed_with": "skeletal bend at CH on two C and Hf (19%)", "modes": 2, "harmonic_per_cm": {"r²SCAN+rVV10": 633, "rev-vdW-DF2": 609, "PBEsol": 615}, "harmonic_with_D_per_cm": 555, "normal_intensity_km_per_mol": {"r²SCAN+rVV10": 0.1, "rev-vdW-DF2": 0.0, "PBEsol": 0.0}, "in_plane_intensity_km_per_mol": {"PBEsol": 4.7}}, {"assignment": "bend of SiH on three Si", "at": "Si51 Si52 Si53 Si54", "modes": 8, "harmonic_per_cm": {"r²SCAN+rVV10": 626, "rev-vdW-DF2": 598, "PBEsol": 586}, "range_per_cm": [594, 693], "harmonic_with_D_per_cm": 462}, {"assignment": "skeletal bend at CH on two C and Hf", "at": "C82 C85 C86 C95 C98 C99", "share_percent": 65, "modes": 2, "harmonic_per_cm": {"r²SCAN+rVV10": 625, "rev-vdW-DF2": 600, "PBEsol": 607}, "range_per_cm": [621, 625], "normal_intensity_km_per_mol": {"r²SCAN+rVV10": 0.1, "rev-vdW-DF2": 0.2, "PBEsol": 0.1}, "in_plane_intensity_km_per_mol": {"PBEsol": 26}}, {"assignment": "Hf–O stretch of O on C and Hf", "at": "O113", "modes": 1, "harmonic_per_cm": {"r²SCAN+rVV10": 484, "rev-vdW-DF2": 470, "PBEsol": 477}, "harmonic_with_D_per_cm": 459, "normal_intensity_km_per_mol": {"r²SCAN+rVV10": 0.0, "rev-vdW-DF2": 0.0, "PBEsol": 0.0}, "bond_Å": {"r²SCAN+rVV10": 1.928, "rev-vdW-DF2": 1.937, "PBEsol": 1.928}, "force_constant_eV_per_Å2": 20.4}, {"assignment": "skeletal bend at CH on two C and Hf", "at": "C82 C85", "share_percent": 33, "mixed_with": "antisymmetric Hf–C stretch of CH on two C and Hf (21%); skeletal bend at C on three C and Hf (17%)", "modes": 1, "harmonic_per_cm": {"r²SCAN+rVV10": 372, "rev-vdW-DF2": 357, "PBEsol": 360}, "harmonic_with_D_per_cm": 346, "normal_intensity_km_per_mol": {"r²SCAN+rVV10": 0.1, "rev-vdW-DF2": 0.1, "PBEsol": 0.1}, "in_plane_intensity_km_per_mol": {"PBEsol": 10}}, {"assignment": "skeletal bend at C on three C and Hf", "at": "C83 C96", "share_percent": 36, "mixed_with": "motion of the slab's own bonds (17%)", "coupling_percent": 5, "modes": 2, "harmonic_per_cm": {"r²SCAN+rVV10": 336, "rev-vdW-DF2": 326, "PBEsol": 321}, "harmonic_with_D_per_cm": 290, "normal_intensity_km_per_mol": {"r²SCAN+rVV10": 0.3, "rev-vdW-DF2": 0.3, "PBEsol": 0.2}, "in_plane_intensity_km_per_mol": {"PBEsol": 2.5}}], "agreement": "rev-vdW-DF2's wavenumbers lie a mean 3.0% below r²SCAN+rVV10's, and it agrees on the order of 77 of 77 pairs of bands 20 to 200 cm⁻¹ apart. PBEsol's wavenumbers lie a mean 3.1% below r²SCAN+rVV10's, and it agrees on the order of 72 of 72 pairs of bands 20 to 200 cm⁻¹ apart.", "positions_Å": "Si51 2.22 0.52 13.66; Si52 4.84 3.31 13.67; Si53 7.64 5.95 13.67; Si54 10.40 8.61 13.64; Si55 8.72 10.30 13.92; H75 2.62 0.15 15.06; H76 5.10 3.05 15.11; H77 8.04 5.55 15.06; H78 10.87 8.11 14.97; Hf81 8.18 10.52 16.65; C82 6.56 11.96 17.82; C83 5.74 11.13 17.01; C84 4.76 10.12 17.49; C85 6.06 11.41 15.67; C86 7.02 12.47 15.64; C87 7.30 12.83 16.96; H88 6.55 11.99 18.90; H89 4.68 9.28 16.79; H90 3.76 10.58 17.58; H91 5.03 9.72 18.47; H92 5.63 10.92 14.81; H93 7.43 12.93 14.75; H94 7.99 13.60 17.28; C95 9.61 11.33 18.53; C96 9.65 9.92 18.62; C97 9.14 9.09 19.76; C98 10.31 9.45 17.46; C99 10.68 10.56 16.67; C100 10.25 11.73 17.34; H101 9.17 11.99 19.27; H102 9.81 9.18 20.62; H103 9.09 8.04 19.49; H104 8.15 9.41 20.08; H105 10.48 8.41 17.21; H106 11.24 10.52 15.74; H107 10.39 12.74 16.99; C112 7.31 7.47 17.39; O113 7.42 8.76 16.88; H114 8.29 6.97 17.44; H115 6.66 6.86 16.74; H116 6.87 7.48 18.39"}, "difference_spectrum": {"about": "r²SCAN+rVV10's harmonic spectrum of the moving groups alone, after the step less before, for a field along the normal, with Gaussian lines 20 cm⁻¹ wide at half height. These are its largest peaks above 1130 cm⁻¹ that come from the bands given, each as the km/mol of one line of the same height. A band that only shifts makes a loss beside a gain, though one of the two can be too low or too weak to be listed. Gases aren't included. Nor are any groups that were held, whose intensities can change by as much or more, as an adsorbate screens or turns them.", "peaks": [{"per_cm": 3205, "gain": 2.6, "mostly": "C–H stretch of CH on two C and Hf"}, {"per_cm": 3107, "gain": 3.7, "mostly": "antisymmetric C–H stretch of CH₃ on C"}, {"per_cm": 3076, "gain": 2.6, "mostly": "antisymmetric C–H stretch of CH₃ on C"}, {"per_cm": 3037, "gain": 9.6, "mostly": "antisymmetric C–H stretch of CH₃ on O"}, {"per_cm": 3015, "mostly": "symmetric C–H stretch of CH₃ on C"}, {"per_cm": 2951, "gain": 11, "mostly": "symmetric C–H stretch of CH₃ on O"}, {"mostly": "Si–H stretch of SiH on three Si"}, {"per_cm": 2161, "mostly": "Si–H stretch of SiH on three Si"}, {"per_cm": 2138, "mostly": "Si–H stretch of SiH on three Si"}, {"per_cm": 1523, "gain": 5.6, "mostly": "C–C stretch of CH on two C and Hf"}, {"per_cm": 1488, "gain": 9.0, "mostly": "antisymmetric deformation of CH₃ on C"}, {"per_cm": 1169, "gain": 8.2, "mostly": "O–C stretch of CH₃ on O"}], "held_groups": "By PBEsol's forces in fields of ±0.1 V/Å, and with each bond as a local mode, the held bonds' stretches' summed normal intensity goes from 41 to 29 km/mol for 3 Si–H."}, "run_times": ["r²SCAN+rVV10 relaxation in VASP, after a rough warm-up in PBEsol, 2 runs (80 to 111 atoms): 353 to 2,356 s each on 32 vCPUs (AMD EPYC).", "r²SCAN+rVV10 force constants and dipole derivatives by finite differences in VASP, after a rough warm-up in PBEsol, 14 runs (80 to 111 atoms): 1,701 to 10,914 s each on 32 vCPUs (AMD EPYC, Intel Xeon).", "r²SCAN+rVV10 forces in two fields along the normal in VASP, after a rough warm-up in PBEsol, 2 runs (80 to 111 atoms): 317 to 791 s each on 32 vCPUs (AMD EPYC).", "rev-vdW-DF2 relaxation in VASP, after a rough warm-up in PBEsol, 2 runs (80 to 111 atoms): 439 to 1,839 s each on 16 vCPUs (AMD EPYC, Intel Xeon).", "rev-vdW-DF2 force constants and dipole derivatives by finite differences in VASP, after a rough warm-up in PBEsol, 8 runs (80 to 111 atoms): 1,225 to 10,218 s each on 16 vCPUs (AMD EPYC).", "rev-vdW-DF2 forces in two fields along the normal in VASP, after a rough warm-up in PBEsol, 2 runs (80 to 111 atoms): 801 to 817 s each on 16 vCPUs (AMD EPYC, Intel Xeon).", "PBEsol relaxation in VASP, after a rough warm-up in PBEsol, 2 runs (80 to 111 atoms): 270 to 1,281 s each on 16 vCPUs (AMD EPYC).", "PBEsol force constants and dipole derivatives by finite differences in VASP, after a rough warm-up in PBEsol, 8 runs (80 to 111 atoms): 782 to 7,228 s each on 16 vCPUs (AMD EPYC, Intel Xeon).", "PBEsol Born charges by perturbation theory in VASP, after a rough warm-up in PBEsol, 2 runs (80 to 111 atoms): 1,192 to 2,774 s each on 16 vCPUs (AMD EPYC, Intel Xeon).", "PBEsol forces in two fields along the normal in VASP, after a rough warm-up in PBEsol, 2 runs (80 to 111 atoms): 228 to 502 s each on 16 vCPUs (AMD EPYC)."]}